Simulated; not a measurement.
{"series": "A radical breaks one of a surface atom's bonds (the etchant: X; the surface: Si(100)-(2×1), with one X on each dimer atom; the site: 1; the bond: to *SiX (a dimer bond); the atom's end groups: X; the atom's bonds to the solid: 3; the atom that the radical attacks: the reacting one; the O atoms in its back bonds: 1)", "what_changes": "the halogen X", "about": "These values are gathered from the members' own records, and the series may have further members that aren't given here. A pair of members is compared in the methods that have both. The methods disagree on it if two put it in opposite orders, each by more than any stated margin, and it's otherwise too close to tell if one is within that margin. Signs are counted likewise. A percentage is null where the mean size is within the margin. Agreement between methods doesn't show that they're right.", "quantities": [{"quantity": "the reaction energy, in eV", "methods_and_checks": [{"for": ["F"], "about": "Plane-wave PAW DFT on slabs in the DFT code, with no zero-point terms. A learned potential proposed the structures, r²SCAN+rVV10 converged them, and any other method is a single point on those. For five abstractions of H from silanes and germane by H or Br atoms in the gas, whose measured activation energies are 0.03 to 0.22 eV, r²SCAN+rVV10 and HSE06-D3(BJ) gave no barrier, and CCSD(T) on r²SCAN+rVV10's paths was 67% too low, so all missed our mark. The highest step of one atom's removal didn't predict the measured activation energies of eight whole etches of Si and SiO₂, and missed our mark. Three of those, all by halogens or their atoms, had a stage for which no path to a stable product was found, and the other five were off by 0.8 eV on average (about 80%). RPBE has no dispersion term, so can put a state that dispersion binds, as it does a large adsorbed molecule, far too high. The methods' agreement is therefore also counted without it. A value “on a cluster” is a hybrid's on the slab, corrected to the named method on a cluster that is cut from it, and so isn't independent of that hybrid's."}, {"for": ["Cl"], "about": "Plane-wave PAW DFT on slabs in the DFT code, with no zero-point terms. A learned potential proposed the structures, r²SCAN+rVV10 converged them, and any other method is a single point on those. For five abstractions of H from silanes and germane by H or Br atoms in the gas, whose measured activation energies are 0.03 to 0.22 eV, r²SCAN+rVV10 and HSE06-D3(BJ) gave no barrier, and CCSD(T) on r²SCAN+rVV10's paths was 67% too low, so all missed our mark. The highest step of one atom's removal didn't predict the measured activation energies of eight whole etches of Si and SiO₂, and missed our mark. Three of those, all by halogens or their atoms, had a stage for which no path to a stable product was found, and the other five were off by 0.8 eV on average (about 80%). RPBE has no dispersion term, so can put a state that dispersion binds, as it does a large adsorbed molecule, far too high. The methods' agreement is therefore also counted without it."}], "members": [{"member": "F", "note": "Its own record lists a doubt. A search for the etchant's first reaction there has a record of its own.", "r²SCAN+rVV10": -4.4, "CCSD(T) on a cluster": -4.28, "HSE06-D3(BJ)": -4.15, "rev-vdW-DF2": -4.42, "RPBE": -3.85, "ωB97M-V": -4.28}, {"member": "Cl", "note": "Its own record lists a doubt. A search for the etchant's first reaction there has a record of its own. One of its states has partly filled levels, and so no true spin state. It's to the lowest product found. The first search's product gives -1.58 eV in r²SCAN+rVV10.", "r²SCAN+rVV10": -1.99, "HSE06-D3(BJ)": -1.95, "rev-vdW-DF2": -1.89, "RPBE": -1.08}], "agreement": {"margin": 0.03, "all methods but CCSD(T) on a cluster and RPBE": {"on_each_member's_sign": {"agree": 2, "disagree": 0}, "on_each_pair's_order": {"agree": 1, "disagree": 0}}, "all methods": {"on_each_member's_sign": {"agree": 2, "disagree": 0}, "on_each_pair's_order": {"agree": 1, "disagree": 0}}, "HSE06-D3(BJ) against r²SCAN+rVV10": {"on_each_member's_sign": {"agree": 2, "disagree": 0}, "on_each_pair's_order": {"agree": 1, "disagree": 0}, "mean_difference": 0.145, "mean_absolute_difference_as_percent_of_the_mean_size": 4.5, "mean_absolute_difference_in_changes_between_members_as_percent_of_their_mean_size": 8.7}, "rev-vdW-DF2 against r²SCAN+rVV10": {"on_each_member's_sign": {"agree": 2, "disagree": 0}, "on_each_pair's_order": {"agree": 1, "disagree": 0}, "mean_difference": 0.04, "mean_absolute_difference_as_percent_of_the_mean_size": 1.9, "mean_absolute_difference_in_changes_between_members_as_percent_of_their_mean_size": 5.0}, "RPBE against r²SCAN+rVV10": {"on_each_member's_sign": {"agree": 2, "disagree": 0}, "on_each_pair's_order": {"agree": 1, "disagree": 0}, "mean_difference": 0.73, "mean_absolute_difference_as_percent_of_the_mean_size": 22.8, "mean_absolute_difference_in_changes_between_members_as_percent_of_their_mean_size": 14.9}}}]}